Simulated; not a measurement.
{"formula": "Ti6IrAs2", "space_group": "P-62m", "property": "relaxed structure and formation energy", "method": {"name": "r²SCAN", "program": "dft", "known_error": "On compounds other than oxides and halides in our tests, it missed measured formation enthalpies by 0.06 eV per atom and volumes by 1.6% on average. Its competing phases and elements may have used any of our builds. Put on one zero, their energies agreed within 0.13 meV per atom in nine of ten, but about one magnetic run in fifty ended in another state."}, "notes": ["A learned potential took the relaxation's first steps, and DFT finished it. No distortion of lower symmetry was looked for, except any that an order of spins or orbitals brings, so the crystal may be unstable against one.", "The values with spin–orbit coupling rest on a further run, with no atom moved and the spins started along c. All the others leave it out.", "The hull is built from a list of measured and predicted phases of these elements, in the same method. Most of those were relaxed by a learned potential and then loosely by DFT, which in a few left the potential's cell as it was.", "In our tests the cohesive energies of 22 transition metals missed by 0.4 eV per atom on average, and a compound carries its elements' errors in proportion.", "The states at the Fermi level are averaged over about 0.1 eV.", "A label such as Ti1 counts that element's sites, in the structure's order.", "The formation energy is relative to ω-Ti (lower in r²SCAN than its usual form), fcc Ir and black As (not its usual form).", "Our list of phases has no other structure of this formula, so none was compared."], "caution": "Some of these results are doubtful; see the notes after them.", "structure": {"cell": {"a": 7.052, "c": 3.386}, "sites": [["Ti", "3f", 0.4127, 0, 0], ["Ti", "3g", 0.7385, 0, 0.5], ["Ir", "1a", 0, 0, 0], ["As", "2d", "1/3", "2/3", 0.5]], "relaxed_in": "r²SCAN", "before_relaxation": {"source": "a guess, made by putting other elements into a structure that a learned potential had relaxed, and scaling its cell", "space_group": "P-62m", "cell": {"a": 7.058, "c": 3.434}, "sites": [["Ti", "3f", 0.4121, 0, 0], ["Ti", "3g", 0.7551, 0, 0.5], ["Ir", "1a", 0, 0, 0], ["As", "2d", "1/3", "2/3", 0.5]]}}, "values": {"formation_energy_eV_per_atom": -0.836, "energy_above_hull_meV_per_atom": 49, "cohesive_energy_eV_per_atom": 5.39, "band_gap_eV": 0.0, "states_at_fermi_level_per_eV_per_atom": 0.67, "unenhanced_sommerfeld_coefficient_mJ_per_K2_per_mol_of_atoms": 1.57, "density_g_per_cm3": 7.17, "volume_Å3_per_atom": 16.2, "magnetic_order": "antiferromagnetic", "kind_of_order_is_decided_in_this_method": true, "net_moment_μB_per_formula_unit": 0.0, "formation_energy_with_spin_orbit_eV_per_atom": -0.839, "band_gap_with_spin_orbit_eV": 0.0, "states_at_fermi_level_with_spin_orbit_per_eV_per_atom": 0.7, "dimensions_of_bonding": 3, "is_polar": false, "nearest_neighbours_Å": {"Ti–Ir": 2.5, "Ti–As": 2.64}, "neighbours": {"Ti1": "4 As at 2.72 Å, 8 Ti (2 at 2.85, 4 at 3.06 and 2 at 3.39 Å) and 1 Ir at 2.91 Å", "Ti2": "2 Ir at 2.50 Å, 2 As at 2.64 Å and 10 Ti at 2.85 to 3.39 Å", "Ir": "9 Ti (6 at 2.50 and 3 at 2.91 Å)", "As": "9 Ti (3 at 2.64 and 6 at 2.72 Å)"}, "shortest_distances_of_other_pairs_Å": {"Ir–Ir": 3.39}, "lowest_mixture_of_other_formulas": [{"formula": "Ti2As", "space_group": "Pnma", "share_of_atoms": 0.667, "formation_energy_eV_per_atom": -0.938, "structure_is_from": "OQMD"}, {"formula": "Ti2Ir", "space_group": "I4/mmm", "share_of_atoms": 0.333, "formation_energy_eV_per_atom": -0.781, "structure_is_by_analogy": true}], "energy_above_that_mixture_meV_per_atom": 49}, "notes_on_the_results": {"notes": ["Through its 4 As, Ti1 shares edges with 8 Ti, and corners with 16 Ti (Ti–As–Ti 70 to 141°). Through its 2 As, Ti2 shares edges with 2 Ti, and corners with 12 Ti (Ti–As–Ti 70 to 141°). That count leaves out Ir.", "DFT often gives a metal weak moments that the real one lacks, so this one's may not be real.", "In its magnetic order, a distortion strains the crystal by up to 0.2%, which is averaged out in the structure that is given."]}, "run_times": {"relaxation_and_ground_state": ["The learned potential PET-MAD, first guess at the structure, which DFT may not use (9 atoms): 12 s on 4 vCPUs (AMD EPYC).", "r²SCAN single point, 14 runs (9 atoms): from 11 s (275 k-points, light settings) to 46 s (112 k-points, spin-polarised) on 4 vCPUs (AMD EPYC), summing to 5.9 min.", "r²SCAN single point, 4 runs (18 atoms, spin-polarised): from 12 s (150 k-points, light settings) to 78 s (512 k-points) on 16 vCPUs (AMD EPYC), summing to 3.0 min.", "r²SCAN relaxation, 4 runs: from 19 s (9 atoms, 1,024 k-points, 5 steps) to 56 s (18 atoms, 128 k-points, spin-polarised, 4 steps) on 16 vCPUs, summing to 2.2 min.", "r²SCAN relaxation (9 atoms, 297 k-points, 6 steps): 24 s on 4 vCPUs (AMD EPYC).", "r²SCAN single point with band energies (18 atoms, 512 k-points, bands at 141 k-points, spin-polarised): 2.0 min on 16 vCPUs (AMD EPYC).", "r²SCAN single point with density of states (18 atoms, 75 k-points, 600-point k-mesh for the density of states, spin-polarised): 45 s on 16 vCPUs (AMD EPYC).", "r²SCAN+SOC single point with density of states (18 atoms, 75 k-points, 600-point k-mesh for the density of states): 2.1 min on 16 vCPUs (AMD EPYC).", "Together these used 3.1 vCPU-hours."]}}